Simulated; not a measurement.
{"formula": "Sc2Au4ZnSn", "space_group": "R-3m", "property": "Bader charges", "method": {"name": "r²SCAN, with Bader's analysis of the density", "program": "our DFT code", "known_error": "In our tests on over 100 crystals, our DFT code's and VASP's mean charges of an element differed by 0.01 e in the median, and by about 0.3 e at most, in perchlorates, where our DFT code's match a calculation with all the electrons."}, "notes": ["Sites are numbered by element in the order of the structure's list, and are given only where an element's atoms differ by 0.05 e or more.", "A Bader charge is not an oxidation state: in a salt it's usually smaller, and in an alloy it also counts how the atoms share the space.", "Our own script averages the atoms' charges, and gives any maximum of the density on a bond between two like atoms of a non-metal or metalloid to those atoms.", "Electrons between the atoms, as in an electride, count as an atom's unless the density has a maximum there.", "The values leave out spin–orbit coupling."], "structure": {"cell": {"a": 4.693, "c": 23.228}, "sites": [["Sc", "6c", 0, 0, 0.2483], ["Au", "6c", 0, 0, 0.1164], ["Au", "6c", 0, 0, 0.3675], ["Zn", "3a", 0, 0, 0], ["Sn", "3b", 0, 0, 0.5]], "relaxed_in": "r²SCAN", "starting_structure": "a calculated one from the Alexandria database"}, "values": {"mean_charges_e": {"Sc": 1.66, "Au": -1.02, "Zn": 0.51, "Sn": 0.24}, "charges_of_unlike_sites_e": {"Au1": -1.11, "Au2": -0.92}, "mean_basin_volumes_Å3": {"Sc": 10.6, "Au": 23.3, "Zn": 12.6, "Sn": 20.6}}, "ground_state": {"method": "r²SCAN", "program": "our DFT code", "energy_above_hull_meV_per_atom": 81, "magnetic_order": "none"}, "run_times": {"this_property": ["Our DFT code, r²SCAN single point with Bader charges (8 atoms, 784 k-points): 29 s on 4 vCPUs (AMD EPYC)."]}}